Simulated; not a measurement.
{"material": "amorphous Ba₀.₉Sc₀.₁O₁.₀₅ on 4H-SiC", "family": "amorphous insulators on GaN and silicon carbide", "design": {"channel": "4H-SiC", "host": "Ba", "guest": "Sc", "share": 0.1, "nitrogen": 0}, "what": "one periodic stack of amorphous Ba₀.₉Sc₀.₁O₁.₀₅ and 4H-SiC(0001), with two interfaces", "formula": "Ba37Sc4C120H24O55Si120", "method": "Quenched from the melt with the learned potential PET-MAD, and partly relaxed in r²SCAN with the channel's inner planes held. The barriers use this stack's line-up, HSE06 edges for the channel, and dielectric-dependent PBE0 edges for the vibrating glass. The channel is two mirrored halves, whose backs are capped with hydrogen and face each other across a gap.", "check_against_measurements": {"summary": "Barriers for holes were compared with 18 photoemission values from three groups, mostly of simple oxides on GaN. A change of insulator within one group's values was 0.63 eV off, against 1.03 eV for predicting no change, but among the metal oxides alone it was hardly better than predicting no change. Barriers for electrons failed the same check (1.6 eV off, no better than no change), and oxynitrides, the interface's own dipole and the other properties are unchecked.", "properties": {"barrier for holes": {"bar": "missed, with an error in a change of 0.63 eV, where 0.5 was allowed and predicting no change gives 1.03", "least_change_taken_as_resolved": "0.65 eV"}}, "failed": {"barrier for electrons": "an error in a change of 1.63 eV, against a bar of 0.50 and 1.60 for predicting no change"}}, "known_limit": "Against 12 measured cases on GaN and SiC, ten of this method's conduction edges were within about 0.8 eV, as often high as low. MgO's was about 3 eV too low, and that of an oxide of Al and Ti 1.5 eV too high. So a change in the barrier for electrons between insulators was no better than predicting none.", "caveats": ["By our own rule, a cell is partly crystallised if its cations' strongest Bragg peak is over half a perfect crystal's. Glassy ones have 0.15 to 0.4 of it, and some lie between.", "The hybrid's gaps of these glasses can miss those of real films by about 2 eV either way. Silica's is 9.9 eV against a measured 8.9 (Afanas'ev and Stesmans, 2000), and MgO's barriers on GaN are 2.3 eV for holes and 0.1 for electrons, against a measured 1.2 and 2.8 (Supardan and colleagues, 2019)."], "quench_ps": 13.8, "partly_crystallised": false, "strongest_bragg_peak_of_the_cations": 0.375, "barriers_ev": {"electrons": -0.009, "holes": 0.627}, "r2scan_gap_at_one_k_point_ev": 1.078, "largest_force_left_ev_angstrom": 0.117, "structure_from_learned_potential": {"lattice_angstrom": [[9.228, 5.328, 0.0], [-9.228, 5.328, 0.0], [0.0, 0.0, 52.978]], "sites_fractional": [["Si", 0.9884, 0.4871, 0.5187], ["Si", 0.1677, 0.8338, 0.5199], ["Si", 0.9965, 0.9972, 0.519], ["Si", 0.1648, 0.3281, 0.5186], ["Si", 0.3269, 0.6631, 0.5199], ["Si", 0.3313, 0.166, 0.5187], ["Si", 0.5046, 0.505, 0.5202], ["Si", 0.6603, 0.8393, 0.5196], ["Si", 0.5033, 0.0102, 0.5183], ["Si", 0.6676, 0.3373, 0.5091], ["Si", 0.8348, 0.6673, 0.5193], ["Si", 0.836, 0.1676, 0.5082], ["C", 0.1589, 0.6605, 0.5074], ["C", 0.3338, 0.0016, 0.5063], ["C", 0.1646, 0.1634, 0.506], ["C", 0.3337, 0.4985, 0.5072], ["C", 0.4944, 0.8358, 0.5068], ["C", 0.4986, 0.3346, 0.5059], ["C", 0.668, 0.6721, 0.5073], ["C", 0.8305, 0.9979, 0.5052], ["C", 0.6692, 0.17, 0.5038], ["C", 0.8339, 0.5028, 0.5046], ["C", 0.0003, 0.833, 0.5066], ["C", 0.003, 0.3336, 0.5043], ["Si", 0.1654, 0.6659, 0.471], ["Si", 0.3322, 0.999, 0.4705], ["Si", 0.1664, 0.1655, 0.4704], ["Si", 0.334, 0.5003, 0.4709], ["Si", 0.4978, 0.8327, 0.4707], ["Si", 0.4987, 0.3339, 0.4694], ["Si", 0.6664, 0.6681, 0.471], ["Si", 0.833, 0.9982, 0.4691], ["Si", 0.666, 0.1661, 0.4678], ["Si", 0.8347, 0.5023, 0.4689], ["Si", 0.0006, 0.8336, 0.4707], ["Si", 0.0023, 0.3348, 0.4687], ["C", 0.1667, 0.5, 0.458], ["C", 0.3333, 0.8333, 0.458], ["C", 0.1667, 1.0, 0.458], ["C", 0.3333, 0.3333, 0.458], ["C", 0.5, 0.6667, 0.458], ["C", 0.5, 0.1667, 0.458], ["C", 0.6667, 0.5, 0.458], ["C", 0.8333, 0.8333, 0.458], ["C", 0.6667, 1.0, 0.458], ["C", 0.8333, 0.3333, 0.458], ["C", 0.0, 0.6667, 0.458], ["C", 0.0, 0.1667, 0.458], ["Si", 0.1667, 0.5, 0.4222], ["Si", 0.3333, 0.8333, 0.4222], ["Si", 0.1667, 1.0, 0.4222], ["Si", 0.3333, 0.3333, 0.4222], ["Si", 0.5, 0.6667, 0.4222], ["Si", 0.5, 0.1667, 0.4222], ["Si", 0.6667, 0.5, 0.4222], ["Si", 0.8333, 0.8333, 0.4222], ["Si", 0.6667, 1.0, 0.4222], ["Si", 0.8333, 0.3333, 0.4222], ["Si", 0.0, 0.6667, 0.4222], ["Si", 0.0, 0.1667, 0.4222], ["C", 0.1667, 0.6667, 0.4103], ["C", 0.3333, 0.0, 0.4103], ["C", 0.1667, 0.1667, 0.4103], ["C", 0.3333, 0.5, 0.4103], ["C", 0.5, 0.8333, 0.4103], ["C", 0.5, 0.3333, 0.4103], ["C", 0.6667, 0.6667, 0.4103], ["C", 0.8333, 0.0, 0.4103], ["C", 0.6667, 0.1667, 0.4103], ["C", 0.8333, 0.5, 0.4103], ["C", 0.0, 0.8333, 0.4103], ["C", 0.0, 0.3333, 0.4103], ["Si", 0.1667, 0.6667, 0.3747], ["Si", 0.3333, 0.0, 0.3747], ["Si", 0.1667, 0.1667, 0.3747], ["Si", 0.3333, 0.5, 0.3747], ["Si", 0.5, 0.8333, 0.3747], ["Si", 0.5, 0.3333, 0.3747], ["Si", 0.6667, 0.6667, 0.3747], ["Si", 0.8333, 0.0, 0.3747], ["Si", 0.6667, 0.1667, 0.3747], ["Si", 0.8333, 0.5, 0.3747], ["Si", 0.0, 0.8333, 0.3747], ["Si", 0.0, 0.3333, 0.3747], ["C", 1.0, 0.5, 0.3629], ["C", 0.1667, 0.8333, 0.3629], ["C", 0.0, 0.0, 0.3629], ["C", 0.1667, 0.3333, 0.3629], ["C", 0.3333, 0.6667, 0.3629], ["C", 0.3333, 0.1667, 0.3629], ["C", 0.5, 0.5, 0.3629], ["C", 0.6667, 0.8333, 0.3629], ["C", 0.5, 1.0, 0.3629], ["C", 0.6667, 0.3333, 0.3629], ["C", 0.8333, 0.6667, 0.3629], ["C", 0.8333, 0.1667, 0.3629], ["Si", 1.0, 0.5, 0.3272], ["Si", 0.1667, 0.8333, 0.3272], ["Si", 0.0, 0.0, 0.3272], ["Si", 0.1667, 0.3333, 0.3272], ["Si", 0.3333, 0.6667, 0.3272], ["Si", 0.3333, 0.1667, 0.3272], ["Si", 0.5, 0.5, 0.3272], ["Si", 0.6667, 0.8333, 0.3272], ["Si", 0.5, 1.0, 0.3272], ["Si", 0.6667, 0.3333, 0.3272], ["Si", 0.8333, 0.6667, 0.3272], ["Si", 0.8333, 0.1667, 0.3272], ["C", 0.1667, 0.6667, 0.3153], ["C", 0.3333, 0.0, 0.3153], ["C", 0.1667, 0.1667, 0.3153], ["C", 0.3333, 0.5, 0.3153], ["C", 0.5, 0.8333, 0.3153], ["C", 0.5, 0.3333, 0.3153], ["C", 0.6667, 0.6667, 0.3153], ["C", 0.8333, 0.0, 0.3153], ["C", 0.6667, 0.1667, 0.3153], ["C", 0.8333, 0.5, 0.3153], ["C", 0.0, 0.8333, 0.3153], ["C", 0.0, 0.3333, 0.3153], ["H", 0.1667, 0.6667, 0.2951], ["H", 0.3333, 0.0, 0.2951], ["H", 0.1667, 0.1667, 0.2951], ["H", 0.3333, 0.5, 0.2951], ["H", 0.5, 0.8333, 0.2951], ["H", 0.5, 0.3333, 0.2951], ["H", 0.6667, 0.6667, 0.2951], ["H", 0.8333, 0.0, 0.2951], ["H", 0.6667, 0.1667, 0.2951], ["H", 0.8333, 0.5, 0.2951], ["H", 0.0, 0.8333, 0.2951], ["H", 0.0, 0.3333, 0.2951], ["Si", 1.0, 0.5006, 0.9985], ["Si", 0.1671, 0.8341, 0.9999], ["Si", 0.0059, 0.0006, 0.9996], ["Si", 0.1663, 0.3319, 0.9989], ["Si", 0.3324, 0.6682, 0.998], ["Si", 0.3366, 0.1696, 0.01], ["Si", 0.494, 0.4982, 0.9978], ["Si", 0.6673, 0.8364, 0.9975], ["Si", 0.5028, 0.0031, 0.9981], ["Si", 0.6696, 0.3374, 0.9986], ["Si", 0.8361, 0.6697, 0.9973], ["Si", 0.8355, 0.1665, 0.0082], ["C", 0.1664, 0.6667, 0.0113], ["C", 0.3367, 0.0013, 0.0124], ["C", 0.1682, 0.1686, 0.0129], ["C", 0.3311, 0.5002, 0.0111], ["C", 0.5006, 0.8359, 0.0106], ["C", 0.5044, 0.3375, 0.012], ["C", 0.6654, 0.6669, 0.0096], ["C", 0.8365, 0.9992, 0.0118], ["C", 0.6681, 0.1688, 0.0116], ["C", 0.8341, 0.502, 0.0109], ["C", 0.0005, 0.8335, 0.0118], ["C", 0.0022, 0.335, 0.0122], ["Si", 0.1661, 0.6663, 0.0469], ["Si", 0.3336, 0.9982, 0.0484], ["Si", 0.166, 0.167, 0.0486], ["Si", 0.3334, 0.501, 0.0468], ["Si", 0.4998, 0.833, 0.0466], ["Si", 0.5024, 0.3363, 0.0482], ["Si", 0.666, 0.6667, 0.0462], ["Si", 0.8333, 0.998, 0.048], ["Si", 0.6663, 0.1671, 0.048], ["Si", 0.834, 0.5014, 0.0467], ["Si", 0.9993, 0.8321, 0.0471], ["Si", 0.0015, 0.3354, 0.0482], ["C", 0.1667, 0.5, 0.0593], ["C", 0.3333, 0.8333, 0.0593], ["C", 0.1667, 1.0, 0.0593], ["C", 0.3333, 0.3333, 0.0593], ["C", 0.5, 0.6667, 0.0593], ["C", 0.5, 0.1667, 0.0593], ["C", 0.6667, 0.5, 0.0593], ["C", 0.8333, 0.8333, 0.0593], ["C", 0.6667, 1.0, 0.0593], ["C", 0.8333, 0.3333, 0.0593], ["C", 0.0, 0.6667, 0.0593], ["C", 0.0, 0.1667, 0.0593], ["Si", 0.1667, 0.5, 0.0951], ["Si", 0.3333, 0.8333, 0.0951], ["Si", 0.1667, 1.0, 0.0951], ["Si", 0.3333, 0.3333, 0.0951], ["Si", 0.5, 0.6667, 0.0951], ["Si", 0.5, 0.1667, 0.0951], ["Si", 0.6667, 0.5, 0.0951], ["Si", 0.8333, 0.8333, 0.0951], ["Si", 0.6667, 1.0, 0.0951], ["Si", 0.8333, 0.3333, 0.0951], ["Si", 0.0, 0.6667, 0.0951], ["Si", 0.0, 0.1667, 0.0951], ["C", 0.1667, 0.6667, 0.107], ["C", 0.3333, 0.0, 0.107], ["C", 0.1667, 0.1667, 0.107], ["C", 0.3333, 0.5, 0.107], ["C", 0.5, 0.8333, 0.107], ["C", 0.5, 0.3333, 0.107], ["C", 0.6667, 0.6667, 0.107], ["C", 0.8333, 0.0, 0.107], ["C", 0.6667, 0.1667, 0.107], ["C", 0.8333, 0.5, 0.107], ["C", 0.0, 0.8333, 0.107], ["C", 0.0, 0.3333, 0.107], ["Si", 0.1667, 0.6667, 0.1426], ["Si", 0.3333, 0.0, 0.1426], ["Si", 0.1667, 0.1667, 0.1426], ["Si", 0.3333, 0.5, 0.1426], ["Si", 0.5, 0.8333, 0.1426], ["Si", 0.5, 0.3333, 0.1426], ["Si", 0.6667, 0.6667, 0.1426], ["Si", 0.8333, 0.0, 0.1426], ["Si", 0.6667, 0.1667, 0.1426], ["Si", 0.8333, 0.5, 0.1426], ["Si", 0.0, 0.8333, 0.1426], ["Si", 0.0, 0.3333, 0.1426], ["C", 1.0, 0.5, 0.1544], ["C", 0.1667, 0.8333, 0.1544], ["C", 0.0, 0.0, 0.1544], ["C", 0.1667, 0.3333, 0.1544], ["C", 0.3333, 0.6667, 0.1544], ["C", 0.3333, 0.1667, 0.1544], ["C", 0.5, 0.5, 0.1544], ["C", 0.6667, 0.8333, 0.1544], ["C", 0.5, 1.0, 0.1544], ["C", 0.6667, 0.3333, 0.1544], ["C", 0.8333, 0.6667, 0.1544], ["C", 0.8333, 0.1667, 0.1544], ["Si", 1.0, 0.5, 0.1901], ["Si", 0.1667, 0.8333, 0.1901], ["Si", 0.0, 0.0, 0.1901], ["Si", 0.1667, 0.3333, 0.1901], ["Si", 0.3333, 0.6667, 0.1901], ["Si", 0.3333, 0.1667, 0.1901], ["Si", 0.5, 0.5, 0.1901], ["Si", 0.6667, 0.8333, 0.1901], ["Si", 0.5, 1.0, 0.1901], ["Si", 0.6667, 0.3333, 0.1901], ["Si", 0.8333, 0.6667, 0.1901], ["Si", 0.8333, 0.1667, 0.1901], ["C", 0.1667, 0.6667, 0.202], ["C", 0.3333, 0.0, 0.202], ["C", 0.1667, 0.1667, 0.202], ["C", 0.3333, 0.5, 0.202], ["C", 0.5, 0.8333, 0.202], ["C", 0.5, 0.3333, 0.202], ["C", 0.6667, 0.6667, 0.202], ["C", 0.8333, 0.0, 0.202], ["C", 0.6667, 0.1667, 0.202], ["C", 0.8333, 0.5, 0.202], ["C", 0.0, 0.8333, 0.202], ["C", 0.0, 0.3333, 0.202], ["H", 0.1667, 0.6667, 0.2222], ["H", 0.3333, 0.0, 0.2222], ["H", 0.1667, 0.1667, 0.2222], ["H", 0.3333, 0.5, 0.2222], ["H", 0.5, 0.8333, 0.2222], ["H", 0.5, 0.3333, 0.2222], ["H", 0.6667, 0.6667, 0.2222], ["H", 0.8333, 0.0, 0.2222], ["H", 0.6667, 0.1667, 0.2222], ["H", 0.8333, 0.5, 0.2222], ["H", 0.0, 0.8333, 0.2222], ["H", 0.0, 0.3333, 0.2222], ["Ba", 0.2829, 0.4782, 0.9362], ["O", 0.8356, 0.4058, 0.9121], ["O", 0.8165, 0.6061, 0.6178], ["O", 0.1472, 0.5322, 0.7208], ["Ba", 0.8472, 0.6997, 0.8027], ["Sc", 0.4773, 0.3614, 0.7569], ["Ba", 0.291, 0.1057, 0.9521], ["O", 0.9771, 0.3756, 0.6734], ["O", 0.5077, 0.0246, 0.9681], ["Ba", 0.2317, 0.2494, 0.8233], ["O", 0.1571, 0.9819, 0.9172], ["Ba", 0.5842, 0.3048, 0.5716], ["O", 0.519, 0.5006, 0.5506], ["O", 0.5069, 0.7223, 0.612], ["O", 0.1095, 0.9701, 0.8267], ["O", 0.9178, 0.019, 0.6079], ["Ba", 0.5718, 0.0538, 0.7538], ["Ba", 0.8894, 0.1743, 0.5714], ["O", 0.6271, 0.1394, 0.611], ["Ba", 0.0839, 0.2209, 0.6384], ["O", 0.8478, 0.6968, 0.8933], ["O", 0.3098, 0.1476, 0.6883], ["O", 0.1497, 0.7379, 0.6749], ["O", 0.3408, 0.2726, 0.6157], ["Ba", 0.9849, 0.8147, 0.6451], ["Sc", 0.9003, 0.5422, 0.8828], ["O", 0.3197, 0.2087, 0.778], ["O", 0.6096, 0.3611, 0.6668], ["Ba", 0.4123, 0.7945, 0.7002], ["Ba", 0.6597, 0.7539, 0.8778], ["Ba", 0.3138, 0.4631, 0.5813], ["O", 0.3106, 0.8791, 0.7406], ["O", 0.4724, 0.469, 0.9678], ["O", 0.1747, 0.4099, 0.7933], ["O", 0.5631, 0.0676, 0.6838], ["O", 0.843, 0.4361, 0.8513], ["Ba", 0.084, 0.5124, 0.8273], ["Ba", 0.0247, 0.625, 0.5806], ["O", 0.3194, 0.6569, 0.5504], ["Ba", 0.8164, 0.2437, 0.9457], ["O", 0.1787, 0.8427, 0.5504], ["Ba", 0.7429, 0.754, 0.5809], ["Ba", 0.1265, 0.8995, 0.8716], ["O", 0.1381, 0.3109, 0.5486], ["O", 0.6846, 0.8632, 0.9675], ["Ba", 0.2532, 0.3767, 0.7003], ["Ba", 0.7212, 0.7077, 0.7334], ["O", 0.0669, 0.4148, 0.6098], ["Ba", 0.2872, 0.605, 0.7606], ["Ba", 0.5349, 0.5104, 0.6407], ["O", 0.2072, 0.8601, 0.6144], ["Ba", 0.6909, 0.953, 0.6354], ["O", 0.6607, 0.8682, 0.5494], ["Ba", 0.5147, 0.8604, 0.9341], ["Ba", 0.4006, 0.0913, 0.6398], ["Ba", 0.6613, 0.508, 0.9344], ["Ba", 0.8881, 0.9037, 0.9319], ["Ba", 0.8152, 0.1186, 0.7009], ["O", 0.974, 0.9918, 0.549], ["Sc", 0.0294, 0.5549, 0.6946], ["O", 0.5222, 0.6326, 0.9133], ["O", 0.3449, 0.1825, 0.549], ["O", 0.7359, 0.9855, 0.9036], ["O", 0.9393, 0.432, 0.5475], ["O", 0.1859, 0.8543, 0.9701], ["O", 0.846, 0.6756, 0.9668], ["O", 0.3311, 0.6687, 0.9674], ["Ba", 0.8046, 0.1892, 0.8648], ["O", 0.8503, 0.2144, 0.7486], ["O", 0.6607, 0.3297, 0.9684], ["Ba", 0.1616, 0.0329, 0.5817], ["O", 0.0263, 0.0155, 0.9699], ["O", 0.9412, 0.8801, 0.7639], ["O", 0.4178, 0.4841, 0.7378], ["O", 0.5421, 0.0669, 0.5474], ["Ba", 0.1849, 0.9271, 0.7812], ["Ba", 0.0039, 0.1607, 0.7733], ["O", 0.913, 0.6249, 0.7133], ["O", 0.6217, 0.8813, 0.7296], ["O", 0.1478, 0.3089, 0.9692], ["O", 0.379, 0.5689, 0.6697], ["O", 0.0248, 0.6343, 0.7911], ["O", 0.5652, 0.2752, 0.7325], ["O", 0.8404, 0.6463, 0.5493], ["O", 0.9961, 0.4828, 0.9684], ["Ba", 0.4346, 0.875, 0.5798], ["O", 0.0138, 0.249, 0.8431], ["Ba", 0.0658, 0.6856, 0.9355], ["Ba", 0.8086, 0.3709, 0.6374], ["Ba", 0.1355, 0.9064, 0.7129], ["O", 0.662, 0.5161, 0.7725], ["Sc", 0.5197, 0.2254, 0.695], ["Ba", 0.8713, 0.4657, 0.7525], ["Ba", 0.241, 0.6354, 0.6377], ["O", 0.8981, 0.9944, 0.668], ["O", 0.1128, 0.6645, 0.8838]]}, "structure_after_r2scan": {"lattice_angstrom": [[9.228, 5.328, 0.0], [-9.228, 5.328, 0.0], [0.0, 0.0, 52.978]], "sites_fractional": [["Si", 0.9881, 0.4865, 0.5183], ["Si", 0.1674, 0.8329, 0.5196], ["Si", 0.9977, 0.9972, 0.5187], ["Si", 0.1649, 0.3275, 0.5183], ["Si", 0.3269, 0.6621, 0.5198], ["Si", 0.3305, 0.1647, 0.5184], ["Si", 0.5052, 0.504, 0.5197], ["Si", 0.6605, 0.837, 0.5194], ["Si", 0.502, 0.0082, 0.5182], ["Si", 0.668, 0.3363, 0.5091], ["Si", 0.8354, 0.667, 0.5189], ["Si", 0.8357, 0.1672, 0.5086], ["C", 0.1593, 0.6602, 0.5072], ["C", 0.3333, 0.0005, 0.506], ["C", 0.1647, 0.1634, 0.5057], ["C", 0.334, 0.4981, 0.507], ["C", 0.4946, 0.8346, 0.5068], ["C", 0.4991, 0.3335, 0.5058], ["C", 0.6685, 0.6712, 0.507], ["C", 0.8306, 0.9979, 0.5053], ["C", 0.6686, 0.1687, 0.5036], ["C", 0.8332, 0.5017, 0.5044], ["C", 0.0007, 0.8329, 0.5063], ["C", 0.0025, 0.3327, 0.5041], ["Si", 0.1652, 0.6655, 0.4711], ["Si", 0.332, 0.9986, 0.4705], ["Si", 0.1665, 0.1652, 0.4704], ["Si", 0.3341, 0.5001, 0.471], ["Si", 0.4975, 0.8323, 0.4709], ["Si", 0.499, 0.3338, 0.4694], ["Si", 0.6666, 0.6681, 0.471], ["Si", 0.8332, 0.9986, 0.4693], ["Si", 0.666, 0.1659, 0.4678], ["Si", 0.8344, 0.502, 0.4689], ["Si", 0.0007, 0.8337, 0.4708], ["Si", 0.0022, 0.3343, 0.4688], ["C", 0.1667, 0.5, 0.458], ["C", 0.3333, 0.8333, 0.458], ["C", 0.1667, 1.0, 0.458], ["C", 0.3333, 0.3333, 0.458], ["C", 0.5, 0.6667, 0.458], ["C", 0.5, 0.1667, 0.458], ["C", 0.6667, 0.5, 0.458], ["C", 0.8333, 0.8333, 0.458], ["C", 0.6667, 1.0, 0.458], ["C", 0.8333, 0.3333, 0.458], ["C", 0.0, 0.6667, 0.458], ["C", 0.0, 0.1667, 0.458], ["Si", 0.1667, 0.5, 0.4222], ["Si", 0.3333, 0.8333, 0.4222], ["Si", 0.1667, 1.0, 0.4222], ["Si", 0.3333, 0.3333, 0.4222], ["Si", 0.5, 0.6667, 0.4222], ["Si", 0.5, 0.1667, 0.4222], ["Si", 0.6667, 0.5, 0.4222], ["Si", 0.8333, 0.8333, 0.4222], ["Si", 0.6667, 1.0, 0.4222], ["Si", 0.8333, 0.3333, 0.4222], ["Si", 0.0, 0.6667, 0.4222], ["Si", 0.0, 0.1667, 0.4222], ["C", 0.1667, 0.6667, 0.4103], ["C", 0.3333, 0.0, 0.4103], ["C", 0.1667, 0.1667, 0.4103], ["C", 0.3333, 0.5, 0.4103], ["C", 0.5, 0.8333, 0.4103], ["C", 0.5, 0.3333, 0.4103], ["C", 0.6667, 0.6667, 0.4103], ["C", 0.8333, 0.0, 0.4103], ["C", 0.6667, 0.1667, 0.4103], ["C", 0.8333, 0.5, 0.4103], ["C", 0.0, 0.8333, 0.4103], ["C", 0.0, 0.3333, 0.4103], ["Si", 0.1667, 0.6667, 0.3747], ["Si", 0.3333, 0.0, 0.3747], ["Si", 0.1667, 0.1667, 0.3747], ["Si", 0.3333, 0.5, 0.3747], ["Si", 0.5, 0.8333, 0.3747], ["Si", 0.5, 0.3333, 0.3747], ["Si", 0.6667, 0.6667, 0.3747], ["Si", 0.8333, 0.0, 0.3747], ["Si", 0.6667, 0.1667, 0.3747], ["Si", 0.8333, 0.5, 0.3747], ["Si", 0.0, 0.8333, 0.3747], ["Si", 0.0, 0.3333, 0.3747], ["C", 1.0, 0.5, 0.3629], ["C", 0.1667, 0.8333, 0.3629], ["C", 0.0, 0.0, 0.3629], ["C", 0.1667, 0.3333, 0.3629], ["C", 0.3333, 0.6667, 0.3629], ["C", 0.3333, 0.1667, 0.3629], ["C", 0.5, 0.5, 0.3629], ["C", 0.6667, 0.8333, 0.3629], ["C", 0.5, 1.0, 0.3629], ["C", 0.6667, 0.3333, 0.3629], ["C", 0.8333, 0.6667, 0.3629], ["C", 0.8333, 0.1667, 0.3629], ["Si", 1.0, 0.5, 0.3272], ["Si", 0.1667, 0.8333, 0.3272], ["Si", 0.0, 0.0, 0.3272], ["Si", 0.1667, 0.3333, 0.3272], ["Si", 0.3333, 0.6667, 0.3272], ["Si", 0.3333, 0.1667, 0.3272], ["Si", 0.5, 0.5, 0.3272], ["Si", 0.6667, 0.8333, 0.3272], ["Si", 0.5, 1.0, 0.3272], ["Si", 0.6667, 0.3333, 0.3272], ["Si", 0.8333, 0.6667, 0.3272], ["Si", 0.8333, 0.1667, 0.3272], ["C", 0.1667, 0.6667, 0.3153], ["C", 0.3333, 0.0, 0.3153], ["C", 0.1667, 0.1667, 0.3153], ["C", 0.3333, 0.5, 0.3153], ["C", 0.5, 0.8333, 0.3153], ["C", 0.5, 0.3333, 0.3153], ["C", 0.6667, 0.6667, 0.3153], ["C", 0.8333, 0.0, 0.3153], ["C", 0.6667, 0.1667, 0.3153], ["C", 0.8333, 0.5, 0.3153], ["C", 0.0, 0.8333, 0.3153], ["C", 0.0, 0.3333, 0.3153], ["H", 0.1667, 0.6667, 0.2951], ["H", 0.3333, 0.0, 0.2951], ["H", 0.1667, 0.1667, 0.2951], ["H", 0.3333, 0.5, 0.2951], ["H", 0.5, 0.8333, 0.2951], ["H", 0.5, 0.3333, 0.2951], ["H", 0.6667, 0.6667, 0.2951], ["H", 0.8333, 0.0, 0.2951], ["H", 0.6667, 0.1667, 0.2951], ["H", 0.8333, 0.5, 0.2951], ["H", 0.0, 0.8333, 0.2951], ["H", 0.0, 0.3333, 0.2951], ["Si", 0.9984, 0.4992, 0.9988], ["Si", 0.1658, 0.8328, 0.9998], ["Si", 0.0041, 0.9989, 0.9995], ["Si", 0.1646, 0.3299, 0.999], ["Si", 0.3305, 0.666, 0.9977], ["Si", 0.3359, 0.1684, 0.0088], ["Si", 0.493, 0.4963, 0.9977], ["Si", 0.6662, 0.8347, 0.9977], ["Si", 0.5016, 0.0013, 0.9981], ["Si", 0.6684, 0.3357, 0.999], ["Si", 0.8343, 0.6673, 0.9974], ["Si", 0.8346, 0.1649, 0.0083], ["C", 0.1656, 0.6656, 0.0112], ["C", 0.3356, 0.0, 0.0123], ["C", 0.1672, 0.1668, 0.0128], ["C", 0.3302, 0.499, 0.0109], ["C", 0.4992, 0.8338, 0.0104], ["C", 0.503, 0.336, 0.0121], ["C", 0.6644, 0.6654, 0.0096], ["C", 0.835, 0.9977, 0.0119], ["C", 0.667, 0.1671, 0.0118], ["C", 0.8332, 0.5009, 0.0111], ["C", 0.9988, 0.8318, 0.0117], ["C", 0.001, 0.3336, 0.0123], ["Si", 0.1659, 0.6662, 0.0468], ["Si", 0.3334, 0.9984, 0.0481], ["Si", 0.1663, 0.1667, 0.0484], ["Si", 0.3332, 0.5006, 0.0466], ["Si", 0.4994, 0.8325, 0.0464], ["Si", 0.5018, 0.3356, 0.0481], ["Si", 0.6655, 0.6662, 0.046], ["Si", 0.8331, 0.9978, 0.048], ["Si", 0.6662, 0.1667, 0.048], ["Si", 0.8338, 0.5011, 0.0467], ["Si", 0.9991, 0.8319, 0.047], ["Si", 0.0012, 0.335, 0.0482], ["C", 0.1667, 0.5, 0.0593], ["C", 0.3333, 0.8333, 0.0593], ["C", 0.1667, 1.0, 0.0593], ["C", 0.3333, 0.3333, 0.0593], ["C", 0.5, 0.6667, 0.0593], ["C", 0.5, 0.1667, 0.0593], ["C", 0.6667, 0.5, 0.0593], ["C", 0.8333, 0.8333, 0.0593], ["C", 0.6667, 1.0, 0.0593], ["C", 0.8333, 0.3333, 0.0593], ["C", 0.0, 0.6667, 0.0593], ["C", 0.0, 0.1667, 0.0593], ["Si", 0.1667, 0.5, 0.0951], ["Si", 0.3333, 0.8333, 0.0951], ["Si", 0.1667, 1.0, 0.0951], ["Si", 0.3333, 0.3333, 0.0951], ["Si", 0.5, 0.6667, 0.0951], ["Si", 0.5, 0.1667, 0.0951], ["Si", 0.6667, 0.5, 0.0951], ["Si", 0.8333, 0.8333, 0.0951], ["Si", 0.6667, 1.0, 0.0951], ["Si", 0.8333, 0.3333, 0.0951], ["Si", 0.0, 0.6667, 0.0951], ["Si", 0.0, 0.1667, 0.0951], ["C", 0.1667, 0.6667, 0.107], ["C", 0.3333, 0.0, 0.107], ["C", 0.1667, 0.1667, 0.107], ["C", 0.3333, 0.5, 0.107], ["C", 0.5, 0.8333, 0.107], ["C", 0.5, 0.3333, 0.107], ["C", 0.6667, 0.6667, 0.107], ["C", 0.8333, 0.0, 0.107], ["C", 0.6667, 0.1667, 0.107], ["C", 0.8333, 0.5, 0.107], ["C", 0.0, 0.8333, 0.107], ["C", 0.0, 0.3333, 0.107], ["Si", 0.1667, 0.6667, 0.1426], ["Si", 0.3333, 0.0, 0.1426], ["Si", 0.1667, 0.1667, 0.1426], ["Si", 0.3333, 0.5, 0.1426], ["Si", 0.5, 0.8333, 0.1426], ["Si", 0.5, 0.3333, 0.1426], ["Si", 0.6667, 0.6667, 0.1426], ["Si", 0.8333, 0.0, 0.1426], ["Si", 0.6667, 0.1667, 0.1426], ["Si", 0.8333, 0.5, 0.1426], ["Si", 0.0, 0.8333, 0.1426], ["Si", 0.0, 0.3333, 0.1426], ["C", 1.0, 0.5, 0.1544], ["C", 0.1667, 0.8333, 0.1544], ["C", 0.0, 0.0, 0.1544], ["C", 0.1667, 0.3333, 0.1544], ["C", 0.3333, 0.6667, 0.1544], ["C", 0.3333, 0.1667, 0.1544], ["C", 0.5, 0.5, 0.1544], ["C", 0.6667, 0.8333, 0.1544], ["C", 0.5, 1.0, 0.1544], ["C", 0.6667, 0.3333, 0.1544], ["C", 0.8333, 0.6667, 0.1544], ["C", 0.8333, 0.1667, 0.1544], ["Si", 1.0, 0.5, 0.1901], ["Si", 0.1667, 0.8333, 0.1901], ["Si", 0.0, 0.0, 0.1901], ["Si", 0.1667, 0.3333, 0.1901], ["Si", 0.3333, 0.6667, 0.1901], ["Si", 0.3333, 0.1667, 0.1901], ["Si", 0.5, 0.5, 0.1901], ["Si", 0.6667, 0.8333, 0.1901], ["Si", 0.5, 1.0, 0.1901], ["Si", 0.6667, 0.3333, 0.1901], ["Si", 0.8333, 0.6667, 0.1901], ["Si", 0.8333, 0.1667, 0.1901], ["C", 0.1667, 0.6667, 0.202], ["C", 0.3333, 0.0, 0.202], ["C", 0.1667, 0.1667, 0.202], ["C", 0.3333, 0.5, 0.202], ["C", 0.5, 0.8333, 0.202], ["C", 0.5, 0.3333, 0.202], ["C", 0.6667, 0.6667, 0.202], ["C", 0.8333, 0.0, 0.202], ["C", 0.6667, 0.1667, 0.202], ["C", 0.8333, 0.5, 0.202], ["C", 0.0, 0.8333, 0.202], ["C", 0.0, 0.3333, 0.202], ["H", 0.1667, 0.6667, 0.2222], ["H", 0.3333, 0.0, 0.2222], ["H", 0.1667, 0.1667, 0.2222], ["H", 0.3333, 0.5, 0.2222], ["H", 0.5, 0.8333, 0.2222], ["H", 0.5, 0.3333, 0.2222], ["H", 0.6667, 0.6667, 0.2222], ["H", 0.8333, 0.0, 0.2222], ["H", 0.6667, 0.1667, 0.2222], ["H", 0.8333, 0.5, 0.2222], ["H", 0.0, 0.8333, 0.2222], ["H", 0.0, 0.3333, 0.2222], ["Ba", 0.2765, 0.4696, 0.9358], ["O", 0.8386, 0.3834, 0.9118], ["O", 0.8298, 0.5962, 0.6181], ["O", 0.1735, 0.4946, 0.7199], ["Ba", 0.8841, 0.6781, 0.8011], ["Sc", 0.5071, 0.3268, 0.7572], ["Ba", 0.2828, 0.1006, 0.9518], ["O", 0.9906, 0.342, 0.6712], ["O", 0.5085, 0.0224, 0.968], ["Ba", 0.235, 0.2139, 0.8253], ["O", 0.1505, 0.9666, 0.9173], ["Ba", 0.5738, 0.3, 0.5732], ["O", 0.521, 0.4992, 0.5499], ["O", 0.5186, 0.7141, 0.6113], ["O", 0.0993, 0.9338, 0.8249], ["O", 0.9259, 0.022, 0.6063], ["Ba", 0.6094, 0.0161, 0.7531], ["Ba", 0.8921, 0.1751, 0.5722], ["O", 0.6414, 0.1261, 0.611], ["Ba", 0.0911, 0.2112, 0.6383], ["O", 0.8368, 0.674, 0.8928], ["O", 0.3251, 0.1028, 0.6911], ["O", 0.168, 0.7021, 0.6757], ["O", 0.3841, 0.2705, 0.6103], ["Ba", 0.0061, 0.7963, 0.6475], ["Sc", 0.8994, 0.5255, 0.883], ["O", 0.3494, 0.1793, 0.7787], ["O", 0.6041, 0.3272, 0.6666], ["Ba", 0.4343, 0.7584, 0.7], ["Ba", 0.6474, 0.731, 0.878], ["Ba", 0.3186, 0.4594, 0.5803], ["O", 0.3432, 0.8279, 0.7445], ["O", 0.471, 0.4658, 0.9677], ["O", 0.1701, 0.3541, 0.7958], ["O", 0.5837, 0.0365, 0.6819], ["O", 0.8566, 0.4185, 0.8517], ["Ba", 0.0974, 0.482, 0.8293], ["Ba", 0.0295, 0.6207, 0.5805], ["O", 0.3188, 0.6546, 0.5502], ["Ba", 0.818, 0.2371, 0.9486], ["O", 0.1788, 0.8408, 0.5501], ["Ba", 0.7542, 0.7567, 0.5807], ["Ba", 0.1054, 0.8833, 0.872], ["O", 0.1387, 0.3115, 0.5482], ["O", 0.6837, 0.8606, 0.9676], ["Ba", 0.287, 0.344, 0.6995], ["Ba", 0.7453, 0.6679, 0.7326], ["O", 0.07, 0.4036, 0.6088], ["Ba", 0.2949, 0.5622, 0.7611], ["Ba", 0.5572, 0.4991, 0.6392], ["O", 0.2172, 0.8494, 0.6144], ["Ba", 0.7022, 0.9426, 0.6357], ["O", 0.6608, 0.8619, 0.5494], ["Ba", 0.5111, 0.8519, 0.9348], ["Ba", 0.4158, 0.0792, 0.6395], ["Ba", 0.6572, 0.4943, 0.9348], ["Ba", 0.8787, 0.8837, 0.933], ["Ba", 0.8378, 0.0867, 0.6996], ["O", 0.9765, 0.991, 0.5488], ["Sc", 0.0506, 0.5157, 0.6943], ["O", 0.5166, 0.6173, 0.914], ["O", 0.3415, 0.1804, 0.5486], ["O", 0.7296, 0.9596, 0.9029], ["O", 0.9374, 0.4305, 0.5469], ["O", 0.1841, 0.853, 0.9699], ["O", 0.8422, 0.6699, 0.9667], ["O", 0.327, 0.6646, 0.9671], ["Ba", 0.8445, 0.1876, 0.8726], ["O", 0.8827, 0.1797, 0.7465], ["O", 0.6608, 0.3263, 0.9688], ["Ba", 0.1633, 0.0256, 0.5815], ["O", 0.0215, 0.0123, 0.9697], ["O", 0.9958, 0.8533, 0.7599], ["O", 0.4411, 0.444, 0.738], ["O", 0.5412, 0.0646, 0.5471], ["Ba", 0.2293, 0.9009, 0.7836], ["Ba", 0.0605, 0.1319, 0.7662], ["O", 0.9314, 0.579, 0.7134], ["O", 0.6573, 0.8494, 0.7266], ["O", 0.1429, 0.3046, 0.9692], ["O", 0.3903, 0.5403, 0.6681], ["O", 0.065, 0.6104, 0.7912], ["O", 0.5894, 0.2338, 0.733], ["O", 0.8433, 0.6465, 0.5488], ["O", 0.9934, 0.4796, 0.9687], ["Ba", 0.4441, 0.8716, 0.5796], ["O", 0.0701, 0.2549, 0.855], ["Ba", 0.0675, 0.6797, 0.9359], ["Ba", 0.8196, 0.356, 0.6374], ["Ba", 0.1609, 0.8595, 0.7171], ["O", 0.6946, 0.4869, 0.7712], ["Sc", 0.5365, 0.1875, 0.6953], ["Ba", 0.8961, 0.4256, 0.7533], ["Ba", 0.2577, 0.6219, 0.6371], ["O", 0.9247, 0.9789, 0.6648], ["O", 0.1094, 0.6567, 0.8852]]}, "definitions": "The barrier for holes is the channel's valence edge less the insulator's, and that for electrons is the insulator's conduction edge less the channel's. By our own rule, the glass's valence edge passes over one filled level for every 20 anions, which in oxides usually puts it 0.2 to 0.7 eV under the highest, and with nitrogen can put it further. Its conduction edge passes over up to as many empty levels that are spread over fewer than ten atoms.", "run_times": ["r²SCAN and HSE06 on the channel's crystal (8 atoms): 8 s on 16 vCPUs (Intel Xeon).", "melt, quench and vibrations of the glass with PET-MAD, 6 runs (90 atoms): 1,716 to 1,867 s each on 4 vCPUs (AMD EPYC).", "r²SCAN relaxation of the glass in the DFT code, 6 runs (90 atoms): 319 to 1,133 s each on 16 vCPUs (AMD EPYC, Intel Xeon).", "levels of the glass in the DFT code, once with HSE06 and twice with dielectric-dependent PBE0, 6 runs (90 atoms): 397 to 1,389 s each on 16 vCPUs (AMD EPYC, Intel Xeon).", "melt and quench of the insulator on the channel with PET-MAD, 10 runs (264 atoms): 833 to 2,689 s each on 16 vCPUs (AMD EPYC, Intel Xeon).", "r²SCAN relaxation of the stack in the DFT code, 10 runs (360 atoms): 315 to 675 s each on 16 vCPUs (AMD EPYC, Intel Xeon)."]}